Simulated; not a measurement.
{"formula": "Ca2CrNbO6", "space_group": "P2_1/c", "property": "core-level binding energy in X-ray photoemission", "of": {"line": "Ca 2p3/2"}, "method": {"name": "HSE06 without the valence electrons' spin–orbit coupling, with a core electron taken out of one atom in a supercell of 80 atoms, and the valence electrons relaxed (ΔSCF)", "program": "dft", "known_error": "In our tests without moments, this calculation in HSE06 missed 25 measured lines of B to Ti by 0.45 eV on average, mostly on the low side."}, "notes": ["The spins were started in the crystal's antiferromagnetic order, but without its U.", "Counted from the valence band's top, an energy tells as much of that top as of the atom's charge, and a spectrum that is counted from the Fermi level would lie higher.", "The energies are the calculation's own, with no measured line to set their scale. In the supercell, the DFT code's search for a lower state of the electrons was off. Satellites, vibrations and surfaces are left out.", "The remaining notes are on the crystal's structure and ground state.", "In our tests on oxides, the gap in r²SCAN with a U missed measured ones by 0.5 eV on average, and was about as often too wide as too narrow.", "r²SCAN+U can choose the wrong magnetic order, or give one to a crystal that really has none."], "structure": {"cell": {"a": 5.403, "b": 5.518, "c": 9.39, "beta": 124.93}, "sites": [["Ca", "4e", 0.2382, 0.0462, 0.7486], ["Cr", "2a", 0, 0, 0], ["Nb", "2d", 0.5, 0, 0.5], ["O", "4e", 0.1634, 0.2069, 0.4573], ["O", "4e", 0.2494, 0.7084, 0.4551], ["O", "4e", 0.3339, 0.0234, 0.25]], "relaxed_in": "r²SCAN+U (U = 1 eV on Cr)", "starting_structure": "a calculated one from the Open Quantum Materials Database"}, "values": {"binding_energy_from_the_valence_band_top_eV": 343.5, "counted_from": "the valence band's top"}, "ground_state": {"method": "r²SCAN+U", "program": "dft", "energy_above_hull_meV_per_atom": 0, "magnetic_order": "antiferromagnetic"}, "notes_on_the_results": {"notes": ["The same calculation in plain r²SCAN gives 347.24 eV. Part of that difference is the core's own, and alike in all of the element's crystals.", "The hole leaves the supercell charged. The DFT code adds 0.38 eV for its periodic images, with the electrons' permittivity of 5.6 to 5.7 that it gives in PBEsol+U."]}, "run_times": {"this_property": ["HSE06 single point (20 atoms, 24 k-points, spin-polarised): 39 s on 16 vCPUs (AMD EPYC).", "PBEsol+U DFPT permittivity and Born charges with their ground state (20 atoms, 90 k-points, further k-points of its own for the field's response, spin-polarised): 1.9 min on 16 vCPUs (AMD EPYC).", "pydefect, image-charge correction: 2 s on 4 vCPUs (AMD EPYC).", "HSE06 ΔSCF core-level binding energy from a ground state and a core-hole run (80 atoms, 6 k-points, spin-polarised): 31 min on 32 vCPUs (AMD EPYC).", "r²SCAN+U single point (20 atoms, 24 k-points, spin-polarised): 18 s on 4 vCPUs (AMD EPYC).", "r²SCAN single point (20 atoms, 24 k-points, spin-polarised): 17 s on 4 vCPUs (AMD EPYC).", "r²SCAN ΔSCF core-level binding energy from a ground state and a core-hole run (80 atoms, 6 k-points, spin-polarised): 2.7 min on 16 vCPUs (AMD EPYC).", "Together these used 18 vCPU-hours."]}}